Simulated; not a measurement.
{"formula": "Fe2CrSe4", "space_group": "Cm", "property": "magnetic ground state among collinear orders", "method": {"name": "r²SCAN", "program": "dft", "known_error": "On insulators without a U in our tests, it told rightly whether a magnet has a net moment or is an antiferromagnet in 124 of 135, missed measured ordered moments by 0.4 μB on average, and gave an order to 9 of 22 that really have none. Its competing phases and elements may have used any of our builds. Put on one zero, their energies agreed within 0.13 meV per atom in nine of ten, but about one magnetic run in fifty ended in another state."}, "notes": ["The moments are spins alone, and a site's is that within a sphere whose radius is about 0.4 of its atom's shortest bond.", "A label such as Fe1 counts that element's sites, in the structure's order.", "r²SCAN's large moments can open a gap in a chalcogenide or pnictide of Fe, Co or Ni that is really a metal, as FeSe is, though a real gap may also be over twice as wide."], "caution": "Some of these results are doubtful; see the notes after them.", "values": {"magnetic_order": "antiferromagnetic", "kind_of_order_is_decided_in_this_method": true, "net_moment_μB_per_formula_unit": 0.0, "site_moments_μB": {"Fe1": [3.5, -3.5], "Fe2": [3.44, -3.44], "Cr": [2.79, -2.79], "Se1": [0.15, -0.15], "Se2": [0.12, -0.12], "Se3": [0.21, -0.21], "Se4": [0.03, -0.03]}, "list_of_orders": [{"order": "the ground state's order (spins opposed in none of the Fe1–Fe2 pairs at 2.75 Å, none of the Cr–Fe2 pairs at 3.01 Å, all of the Cr–Fe1 pairs at 3.48 Å, none of the Cr–Fe2 pairs at 4.78 Å and none of the Cr–Fe1 pairs at 5.58 Å)", "energy_meV_per_magnetic_atom": -109}, {"order": "spins opposed in none of the Fe1–Fe2 pairs at 2.75 Å, none of the Cr–Fe2 pairs at 3.01 Å, half of the Cr–Fe1 pairs at 3.48 Å, all of the Cr–Fe2 pairs at 4.78 Å and all of the Cr–Fe1 pairs at 5.58 Å", "energy_meV_per_magnetic_atom": -106}, {"order": "spins opposed in none of the Fe1–Fe2 pairs at 2.75 Å, all of the Cr–Fe2 pairs at 3.01 Å, half of the Cr–Fe1 pairs at 3.48 Å, none of the Cr–Fe2 pairs at 4.78 Å and all of the Cr–Fe1 pairs at 5.58 Å", "energy_meV_per_magnetic_atom": -102}, {"order": "spins opposed in all of the Fe1–Fe2 pairs at 2.75 Å, none of the Cr–Fe2 pairs at 3.01 Å, all of the Cr–Fe1 pairs at 3.48 Å, none of the Cr–Fe2 pairs at 4.78 Å and all of the Cr–Fe1 pairs at 5.58 Å", "energy_meV_per_magnetic_atom": -77}, {"order": "parallel spins", "energy_meV_per_magnetic_atom": 0}, {"order": "Cr opposed to Fe (spins opposed in none of the Fe1–Fe2 pairs at 2.75 Å, all of the Cr–Fe2 pairs at 3.01 Å, all of the Cr–Fe1 pairs at 3.48 Å, all of the Cr–Fe2 pairs at 4.78 Å and all of the Cr–Fe1 pairs at 5.58 Å)", "energy_meV_per_magnetic_atom": 9.2}]}, "structure": {"cell": {"a": 13.187, "b": 3.662, "c": 6.468, "beta": 119.66}, "sites": [["Fe", "2a", 0, 0, 0], ["Fe", "2a", 0.2338, 0, 0.2883], ["Cr", "2a", 0.5001, 0, 0.5685], ["Se", "2a", 0.1309, 0, 0.831], ["Se", "2a", 0.3668, 0, 0.7393], ["Se", "2a", 0.6061, 0, 0.3257], ["Se", "2a", 0.8739, 0, 0.2659]], "relaxed_in": "r²SCAN", "starting_structure": "a calculated one from the Materials Project"}, "ground_state": {"method": "r²SCAN", "program": "dft", "energy_above_hull_meV_per_atom": 71}, "notes_on_the_results": {"notes": ["By their coarse meshes of k-points, the list's energies can be several meV off.", "Only estimates put some other structures of this formula higher, so one may still be lower. They rest partly on a stored DFT result in the DFT code's r²SCAN, and partly on a structure that a learned potential relaxed, and DFT didn't.", "Spins are parallel out to 3.05 Å, and opposed in all of the Cr–Fe1 pairs at 3.34 Å and in none of the Cr–Cr pairs at 3.66 Å. The spins form alternating (1 0 −1) layers, 3.2 Å apart.", "This is the lowest state found from 25 collinear starts. The list's distances and energies, per Fe or Cr atom, are from rougher runs with fewer k-points, on the structure relaxed from parallel spins. With the two compared states relaxed and with the full k-points, this state lies 122 meV per Fe or Cr atom below parallel spins. The list leaves out further states, from −101 up."]}}